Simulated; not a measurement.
{"subject": "Diffusion of one Ge adatom on TiN(111), with a full layer of O in the places of the next N", "series": ["Adatoms on TiN(111), with a full layer of O in the places of the next N, in which the adatom changes"], "substrate": "The cell has Ti₄₈N₃₆O₂₄ and one adatom, in 10.35 × 10.35 Å at 120°, and is 24.7 Å high. The slab was cut from the bulk crystal, with 7 atomic layers, of which 4 are Ti. The lowest 3 are held at the bulk's places. A held layer of O covers its back. Its lattice constants are r²SCAN+rVV10's. The full, ordered layer is an idealised ending. The clean slab was relaxed in each semilocal method, also from one random shake, which found nothing lower by over 0.02 eV.", "method": {"r²SCAN+rVV10": "Plane-wave PAW in the DFT code, with a cutoff of 570 eV (the middle of a smooth one), 3 × 3 k-points centred on Γ, Gaussian smearing of 0.15 eV extrapolated to zero, and a dipole correction. Sites and saddles were run without spin, unless a test of each found a lower magnetic state. Each site and saddle is converged to 0.03 eV/Å on DFT's own forces, and each saddle's DFT curvature along its path is negative or nearly zero, unless a doubt says otherwise. Forces had an SCF tolerance of 1e-6 eV an atom, which is looser than the default. Each energy had the default, and the program's search for lower electronic states.", "rev-vdW-DF2": "Converged in the same way in the same cell, with a cutoff of 510 eV. Its points began at r²SCAN+rVV10's, and it had no search of its own for other sites or paths.", "RPBE": "Converged in the same way in the same cell, with a cutoff of 510 eV. Its points began at r²SCAN+rVV10's, and it had no search of its own for other sites or paths.", "search": "The learned potential PET-MAD-S v1.6.0 and then PET-OMAD-S v1.0.0, corrected to this case's 12 r²SCAN+rVV10 points, proposed the structures. From 6 unlike places it found 2 sites and traced 2 paths between sites. Exchange with the surface's atoms isn't covered. Every energy here is DFT's, but which sites a saddle joins, and the stability of each point in other directions, rest on that corrected potential.", "left_out": "The energies have no zero-point or thermal part, and no spin–orbit coupling. The cell is neutral, and the surface has no defects but those named."}, "known_errors": ["Against 87 measured barriers on flat faces, mostly of metals, r²SCAN+rVV10's median error is 26% (0.08 eV), more often too high than too low, which misses our mark of 20%. Between cases that share an adatom or a substrate and differ by over 0.1 eV, it has the right order in 169 of 186 pairs, with a mean error of 47% of the mean difference. The measurements have errors too, and those of different laboratories sometimes differ severalfold. Only 9 of them aren't on metals (Ge(001), Si(001), TiO2(110), graphene), and there the median error is 31% (0.09 eV), or 26% in PBEsol.", "Against 26 measured adsorption energies of metal atoms, nearly all on metals, r²SCAN+rVV10's median error is 26% (0.53 eV; always guessing the measured median gives 15%), and it binds too strongly in 21. That misses our mark of 10%.", "A harder search from other starts, begun on another potential, was made for 19 random cases of this sort (4 slower ones, on the less symmetric faces above all, had not ended, and may do worse). It changed 1 of 18 barriers by over 0.03 eV (+0.12 eV), and 3 more had a value in only one of the searches. Rearranged structures are only met by chance, and it met one over 0.1 eV below the usual search's lowest in 4 of those cases. In one its lowest site was 0.1 eV (3%) lower.", "Thicker or wider slabs of this sort weren't tried with an adatom."], "meanings": "An adsorption energy is from the clean slab and the free atom, and is negative where the atom binds. A barrier for hopping is the highest saddle on the lowest route that was found from the adatom's lowest site to a copy of it, less that site's energy. A structure counts as rearranged, and not as a site, if an atom of the slab has left its place, or if the adatom lies over 2 Å below where it would touch the slab from above (by covalent radii).", "energies_eV": {"barrier for hopping, in the easiest direction": {"r²SCAN+rVV10": 0.279, "rev-vdW-DF2": 0.245, "RPBE": 0.237}, "adsorption energy": {"r²SCAN+rVV10": -2.996, "rev-vdW-DF2": -3.204, "RPBE": -2.51}}, "agreement_between_methods": ["The barrier for hopping spans 0.042 eV among these 3 methods, or 17% of their mean size.", "The adsorption energy spans 0.694 eV among these 3 methods, or 24% of their mean size.", "They agree on the sign of each energy that more than one of them gives."], "rates_per_second": {"about": "At 25, 100, 250 and 400 °C, for crossing one copy of that saddle from the site that its barrier counts from, by transition-state theory with no tunnelling or recrossing. Every method takes r²SCAN+rVV10's prefactors, which treat the adatom alone, on a held slab, as a quantum harmonic oscillator. The prefactors haven't been checked against measurements, and an error of 0.1 eV in a barrier changes a rate 49-fold at 25 °C and 5.6-fold at 400 °C.", "hopping, in the easiest direction": {"prefactor": "3.3e12, 3.3e12, 3.3e12, 3.3e12 (from vibrations of 4.4, 4.4 and 7.8 THz at the site, and 5.6 and 8.2 THz across the saddle)", "r²SCAN+rVV10": "6.3e7, 5.6e8, 6.7e9, 2.7e10", "rev-vdW-DF2": "2.4e8, 1.6e9, 1.4e10, 4.8e10", "RPBE": "3.2e8, 2.1e9, 1.7e10, 5.5e10", "fastest_over_slowest": "5.1, 3.7, 2.5, 2.1"}}, "routes_in_r²SCAN+rVV10": {"barrier for hopping, in the easiest direction": "Routes of this height span the whole plane. On the corrected potential one of them has 2 moves, of 1.7 and 1.7 Å, and advances by (0.0, -3.0) Å."}, "sites_and_saddles_in_r²SCAN+rVV10": {"lowest site": {"nearest_neighbours_A": "3 O at 1.99, 3 Ti at 3.00", "height_over_the_clean_slab's_outermost_atom_A": 1.38, "most_displaced_atom_of_the_slab": "O, by 0.22 Å", "adatom's_Bader_charge_e": 1.38, "adatom's_Hirshfeld_moment_muB": 0.0, "change_in_the_work_function_eV": -0.81, "atoms_around_the_adatom_A": "Ge 0.00 0.00 0.00; O 0.78 1.36 -1.23; O -1.56 0.00 -1.23; O 0.78 -1.36 -1.23; Ti -0.88 1.53 -2.43; Ti 1.77 0.00 -2.43; Ti -0.88 -1.53 -2.43; N 0.00 0.00 -3.58; O 3.44 0.00 -1.36; O -1.72 2.98 -1.36; O -1.72 -2.98 -1.36; Ti 1.73 3.00 -2.32; Ti -3.46 0.00 -2.32; Ti 1.73 -3.00 -2.32"}, "saddle of the hop": {"energy_over_the_lowest_site_eV": 0.279, "nearest_neighbours_A": "2 O at 1.89, 1 Ti at 2.79", "height_over_the_clean_slab's_outermost_atom_A": 1.49, "most_displaced_atom_of_the_slab": "O, by 0.22 Å", "adatom's_Bader_charge_e": 1.34, "adatom's_Hirshfeld_moment_muB": 0.0, "change_in_the_work_function_eV": -1.03, "adatom's_rough_share_of_the_motion_along_the_path": 0.95, "atoms_around_the_adatom_A": "Ge 0.00 0.00 0.00; O 1.16 0.68 -1.32; O -1.17 -0.67 -1.32; Ti -0.47 0.81 -2.63; O 1.26 -2.19 -1.44; O -1.28 2.22 -1.46; Ti 2.17 -0.76 -2.48; Ti -0.43 -2.26 -2.48; N 0.42 -0.74 -3.69; Ti 2.16 2.28 -2.44; Ti -3.06 -0.73 -2.44; O 3.86 -0.72 -1.47; O -1.31 -3.71 -1.47"}, "other site 1": {"energy_over_the_lowest_site_eV": 0.066, "nearest_neighbours_A": "3 O at 2.01, 1 Ti at 2.63", "height_over_the_clean_slab's_outermost_atom_A": 1.4, "most_displaced_atom_of_the_slab": "Ti, by 0.31 Å", "adatom's_Bader_charge_e": 1.34, "adatom's_Hirshfeld_moment_muB": 0.0, "change_in_the_work_function_eV": -0.86, "atoms_around_the_adatom_A": "Ge 0.00 0.00 0.00; O -0.78 -1.35 -1.27; O -0.78 1.35 -1.27; O 1.56 0.00 -1.27; Ti 0.00 0.00 -2.63; O -3.42 0.00 -1.37; O 1.71 -2.97 -1.37; O 1.71 2.97 -1.37; Ti -2.59 1.50 -2.33; Ti -2.59 -1.50 -2.33; Ti 2.60 1.49 -2.33; Ti -0.01 -3.00 -2.33; Ti -0.01 3.00 -2.33; Ti 2.60 -1.49 -2.33; N 0.88 -1.53 -3.61; N -1.76 0.00 -3.61; N 0.88 1.53 -3.61"}}, "clean_surface": {"work_function_eV": {"r²SCAN+rVV10": 5.64, "rev-vdW-DF2": 5.91, "RPBE": 5.61}, "top_layer's_d_band_centre_from_the_Fermi_level_eV": {"r²SCAN+rVV10": {"Ti": 0.68}}}, "free_atom": {"moment_muB": {"r²SCAN+rVV10": 2.0, "rev-vdW-DF2": 2.0, "RPBE": 2.0}}, "run_times": ["r²SCAN+rVV10 relaxation of a clean slab (108 atoms): 578 s on 16 vCPUs (AMD EPYC).", "search for sites and paths on the learned potential PET-MAD-S v1.6.0 (109 atoms): 126 s on 8 vCPUs (Intel Xeon).", "r²SCAN+rVV10 single points that steer the search in the DFT code (109 atoms): 208 s on 16 vCPUs (AMD EPYC).", "search for sites and paths on the learned potential PET-OMAD-S v1.0.0, corrected to the DFT points so far, 2 runs (109 atoms): 146 to 153 s each on 8 vCPUs (AMD EPYC, Intel Xeon).", "r²SCAN+rVV10 points that settle a minimum, and its search for lower states, in the DFT code, 2 runs (109 atoms): 667 to 1,133 s each on 16 vCPUs (AMD EPYC, Intel Xeon).", "r²SCAN+rVV10 points that settle a saddle, and its search for lower states, in the DFT code (109 atoms): 2,260 s on 16 vCPUs (Intel Xeon).", "r²SCAN+rVV10 single point of a clean slab, with the search for lower states, in the DFT code (108 atoms): 621 s on 16 vCPUs (AMD EPYC).", "r²SCAN+rVV10 states of a free atom in the DFT code (1 atoms): 449 s on 8 vCPUs (Intel Xeon).", "r²SCAN+rVV10 single points for the adatom's vibrations in the DFT code, 2 runs (109 atoms): 387 to 429 s each on 16 vCPUs (Intel Xeon, Intel Xeon 6975P-C).", "rev-vdW-DF2 relaxation of a clean slab, 2 runs (108 atoms): 31 to 286 s each on 16 vCPUs (AMD EPYC).", "rev-vdW-DF2 single point of a clean slab, with the search for lower states, in the DFT code (108 atoms): 261 s on 16 vCPUs (AMD EPYC).", "rev-vdW-DF2 states of a free atom in the DFT code (1 atoms): 90 s on 8 vCPUs (AMD EPYC).", "rev-vdW-DF2 points that settle a minimum, and its search for lower states, in the DFT code, 2 runs (109 atoms): 558 to 593 s each on 16 vCPUs (Intel Xeon).", "rev-vdW-DF2 points that settle a saddle, and its search for lower states, in the DFT code (109 atoms): 504 s on 16 vCPUs (Intel Xeon).", "RPBE relaxation of a clean slab, 2 runs (108 atoms): 24 to 261 s each on 16 vCPUs (AMD EPYC).", "RPBE single point of a clean slab, with the search for lower states, in the DFT code (108 atoms): 226 s on 16 vCPUs (AMD EPYC).", "RPBE states of a free atom in the DFT code (1 atoms): 87 s on 8 vCPUs (AMD EPYC 9755).", "RPBE points that settle a minimum, and its search for lower states, in the DFT code, 2 runs (109 atoms): 302 to 310 s each on 16 vCPUs (Intel Xeon).", "RPBE points that settle a saddle, and its search for lower states, in the DFT code (109 atoms): 276 s on 16 vCPUs (AMD EPYC)."]}